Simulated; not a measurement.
{"formula": "SnS2", "space_group": "P-3m1", "property": "point defect", "of": {"defect": "Sb on Sn's site"}, "method": {"name": "r²SCAN+rVV10 supercell at one k-point, searched from several starting structures in PBEsol, corrected for its size, and set against HSE06's band edges, with the energies of the states that are stable or nearly so from a larger supercell of 108 atoms", "program": "VASP 6.6.1, with our DFT code for the band edges and the permittivity, and pydefect 0.10.1 for the correction", "known_error": "Twenty donors' levels were 0.15 eV from measured ones on average, but the seven deeper than 0.1 eV were 0.4 off and the worst 1.4; formation energies were 0.5 eV off for Schottky and Frenkel pairs, nearly all in halides, and a like calculation of neutral oxygen vacancies was 0.8 eV off; those tests had no larger supercell."}, "notes": ["Charges from +1 to −1 were calculated, in a supercell of 54 atoms whose images lie 11.0 Å apart. There, at one mean-value k-point, away from Γ, VASP relaxed eight defect structures with PBEsol, and then, with r²SCAN+rVV10, the best at each charge that the defect held. A relaxation stops, often at its first step in the second functional, once it is predicted to gain under 4 meV more in the first or 8 meV in the second, and that gain is counted. One that runs out of steps may have up to 50 meV left. The size correction (after Kumagai and Oba) uses a static permittivity of 5.6 to 17.0 by axis.", "The remaining notes are on the crystal's structure and ground state.", "The gap in r²SCAN+rVV10 is typically 20 to 30% too narrow, by our tests."], "caution": "Some of these results are doubtful; see the notes after them.", "structure": {"cell": {"a": 3.661, "c": 5.965}, "sites": [["Sn", "1a", 0, 0, 0], ["S", "2d", "1/3", "2/3", 0.2455]], "relaxed_in": "r²SCAN+rVV10", "starting_structure": "a calculated one from the Materials Project"}, "values": {"host_band_gap_eV": 2.32, "stable_charges": [1, 0, -1], "transition_levels": [{"charges": "+1/0", "above_valence_band_eV": 1.53, "below_conduction_band_eV": 0.79}, {"charges": "0/-1", "above_valence_band_eV": 1.74, "below_conduction_band_eV": 0.58}], "formation_energy_with_fermi_level_at_valence_band_top_eV": {"+1": -1.05, "0": 0.48, "-1": 2.22}, "formation_energy_with_fermi_level_in_mid_gap_eV": 0.11, "growth_for_these_energies": {"favours_the_defect": "most", "chemical_potentials_from_elements_at_0_K_eV": {"Sb": -0.8, "Sn": -1.56}, "in_equilibrium_with": ["elemental S", "solid Sb₂S₃ from the Materials Project"]}, "unpaired_electrons": {"+1": 0, "0": 1, "-1": 0}, "capture_of_a_carrier": {"charge_before": 0, "captures": "hole", "zero_phonon_line_eV": 1.53, "relaxation_energy_eV": 0.39, "mean_phonon_energy_meV": 32, "huang_rhys_factor": 12.1, "classical_barrier_to_nonradiative_capture_eV": 0.82, "emission_peak_if_radiative_eV": 1.13, "emission_width_at_300_K_eV": 0.36}}, "ground_state": {"method": "r²SCAN+rVV10", "program": "our DFT code", "energy_above_hull_meV_per_atom": 0, "magnetic_order": "none"}, "notes_on_the_results": {"notes": ["Aligned by the mean electrostatic potential, HSE06's valence-band top lies 0.39 eV below r²SCAN+rVV10's, and its conduction-band bottom 0.19 eV above r²SCAN+rVV10's, whose gap is 1.74 eV with the supercell's settings. These values leave out spin–orbit coupling, which hardly changes the ground state's gap. Unless it is said below, a deep level stays put while those edges move, so its depth changes by that edge's shift.", "With r²SCAN+rVV10, VASP also relaxed the states that are stable or nearly so in a larger supercell, of 108 atoms whose images lie 14.0 Å apart, and corrected them likewise. That changed their energies by −0.07 eV at +1, +0.01 eV at 0 and −0.07 eV at −1. The results include those changes, while the structures, the relaxation that follows a capture and any other state's energy are the first cell's. Counting from the valence-band top, the first cell alone gave (+1/0) at 1.45 eV; (0/−1) at 1.82 eV.", "At a charge of +1, it has 6 S at 2.54 Å, where Sn had 6 S at 2.57 Å. At a charge of 0, with one unpaired electron and 90% of the atoms' spin on one Sb and six S, it has 6 S at 2.62 Å, where Sn had 6 S at 2.57 Å. At a charge of −1, it has 6 S at 2.71 Å, where Sn had 6 S at 2.57 Å.", "At a charge of 0 the defect can capture a hole from the valence-band top, which frees 1.53 eV. The atoms then move, by 1.5 amu^½ Å in mass-weighted distance, and give 0.39 eV to phonons, so the emission peaks at 1.13 eV. Of that relaxation, 0.13 eV is the correction for the cell's size, mostly for the ions' polarisation beyond it. The motion and its forces are only those within the cell. By the forces that set off that motion, the phonons' mean energy is 32 meV, and so the Huang–Rhys factor is 12. That makes the band 0.26 eV wide at half its height in the cold, and 0.36 eV at 300 K. The two states' parabolas cross 0.82 eV up, which is the classical barrier to capture without light. Any error in HSE06's gap passes into these energies. Stiff modes rule the phonons' mean energy, so the Huang–Rhys factor is a lower bound. In our tests in GaN, this method's emission peaks were 0.15 to 0.9 eV too low.", "With the Fermi level less than 1.05 eV above the valence-band top, or less than 0.10 eV below the conduction-band bottom, its energy is below zero, so it would form until it had pushed the Fermi level back.", "The charge 0 is stable by only 0.10 eV, which is within this method's error, so it may not be stable at all. Only the nearest neighbours are listed, so longer bonds may be left out."]}, "run_times": {"this_property": ["Our DFT code, r²SCAN single point, 2 runs (3 atoms): 4 s (196 k-points) and 5 s (700 k-points) on 4 vCPUs (AMD EPYC).", "Our DFT code, r²SCAN single point with band energies, 4 runs (3 atoms): from 3 s (196 k-points, bands at 32 k-points) to 4 s (288 k-points, bands at 4 k-points) on 4 vCPUs (AMD EPYC), summing to 15 s.", "Our DFT code, HSE06 single point with band energies (3 atoms, 196 k-points, bands at 6 k-points): 25 s on 16 vCPUs (AMD EPYC).", "Our DFT code, r²SCAN DFPT Γ-point phonons, permittivity and Born charges with their ground state (3 atoms, 243 k-points, 243-point k-mesh for the density and further k-points of its own for the field's response): 14 s on 4 vCPUs (AMD EPYC).", "pydefect, finite-size charge corrections, 12 runs: 2 to 4 s each on 4 vCPUs (AMD EPYC), summing to 35 s.", "Its runs, timed or not, include those on the perfect crystal, and any on an element, but not those behind its hull of competing phases."]}}